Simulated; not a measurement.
{"formula": "Sr4AgIn3", "space_group": "P4/mmm", "property": "relaxed structure and formation energy", "method": {"name": "r²SCAN", "program": "dft", "known_error": "On alloys and other crystals with few anions or none in our tests, it missed measured formation enthalpies by 0.05 eV per atom and volumes by 1.5% on average. Its competing phases and elements may have used any of our builds. Put on one zero, their energies agreed within 0.13 meV per atom in nine of ten, but about one magnetic run in fifty ended in another state."}, "notes": ["A learned potential took the relaxation's first steps, and DFT finished it. No distortion of lower symmetry was looked for, except any that an order of spins or orbitals brings, so the crystal may be unstable against one.", "The hull is built from a list of measured and predicted phases of these elements, in the same method. Most of those were relaxed by a learned potential and then loosely by DFT, which in a few left the potential's cell as it was.", "In our tests the cohesive energies of 22 transition metals missed by 0.4 eV per atom on average, and a compound carries its elements' errors in proportion.", "The states at the Fermi level are averaged over about 0.1 eV.", "A label such as Sr1 counts that element's sites, in the structure's order.", "The formation energy is relative to fcc Sr (ferromagnetic in r²SCAN, unlike the real metal; the moments lower that metal by about 8 meV per Sr atom), fcc Ag and tetragonal In.", "Our list of phases has no other structure of this formula, so none was compared."], "values": {"formation_energy_eV_per_atom": -0.456, "energy_above_hull_meV_per_atom": 39, "cohesive_energy_eV_per_atom": 2.61, "band_gap_eV": 0.0, "states_at_fermi_level_per_eV_per_atom": 0.55, "unenhanced_sommerfeld_coefficient_mJ_per_K2_per_mol_of_atoms": 1.29, "density_g_per_cm3": 5.12, "volume_Å3_per_atom": 32.54, "magnetic_order": "none", "dimensions_of_bonding": 3, "is_polar": false, "nearest_neighbours_Å": {"Sr–Ag": 3.43, "Sr–In": 3.49}, "neighbours": {"Sr1": "4 Ag at 3.43 Å, 4 In at 3.51 Å and 5 Sr (1 at 3.91 and 4 at 3.99 Å)", "Sr2": "8 In (4 at 3.49 and 4 at 3.50 Å) and 6 Sr (4 at 3.99, 1 at 4.12 and 1 at 4.16 Å)", "Ag": "8 Sr at 3.43 Å [cube]", "In1": "8 Sr at 3.49 Å", "In2": "8 Sr (4 at 3.50 and 4 at 3.51 Å)"}, "shortest_distances_of_other_pairs_Å": {"Ag–Ag": 3.99, "In–In": 3.99}, "lowest_mixture_of_other_formulas": [{"formula": "SrIn", "space_group": "Fdd2", "share_of_atoms": 0.75, "formation_energy_eV_per_atom": -0.564, "structure_is_from": "the Materials Project"}, {"formula": "SrAg", "space_group": "Pnma", "share_of_atoms": 0.25, "formation_energy_eV_per_atom": -0.289, "structure_is_from": "the Materials Project"}], "energy_above_that_mixture_meV_per_atom": 39}, "structure": {"cell": {"a": 3.99, "c": 16.353}, "sites": [["Sr", "2g", 0, 0, 0.1195], ["Sr", "2g", 0, 0, 0.3741], ["Ag", "1c", 0.5, 0.5, 0], ["In", "1d", 0.5, 0.5, 0.5], ["In", "2h", 0.5, 0.5, 0.2476]], "relaxed_in": "r²SCAN", "before_relaxation": {"source": "a calculated one from the Alexandria database", "space_group": "P4/mmm", "cell": {"a": 4.042, "c": 16.172}, "sites": [["Sr", "2g", 0, 0, 0.1207], ["Sr", "2g", 0, 0, 0.3741], ["Ag", "1c", 0.5, 0.5, 0], ["In", "1d", 0.5, 0.5, 0.5], ["In", "2h", 0.5, 0.5, 0.2489]]}}, "notes_on_the_results": {"notes": ["The relaxed crystal is itself among the listed phases, one from Alexandria.", "No lower state came from starting with parallel or opposed spins."]}, "run_times": {"relaxation_and_ground_state": ["The learned potential PET-MAD, first guess at the structure, which DFT may not use (8 atoms): 14 s on 4 vCPUs (AMD EPYC).", "r²SCAN single point, 9 runs (8 atoms): from 15 s (324 k-points) to 54 s (243 k-points, spin-polarised, light settings) on 4 vCPUs (Intel Xeon), summing to 4.2 min.", "r²SCAN single point, 5 runs (16 atoms, spin-polarised, light settings): from 20 s (98 k-points) to 44 s (100 k-points) on 16 vCPUs (Intel Xeon), summing to 2.9 min.", "r²SCAN relaxation, 2 runs (8 atoms, 5 steps): 11 s (243 k-points) and 16 s (324 k-points) on 16 vCPUs (Intel Xeon).", "r²SCAN single point with band energies (8 atoms, 196 k-points, bands at 111 k-points): 9 s on 16 vCPUs (Intel Xeon).", "Together these used 74 vCPU-minutes."]}}